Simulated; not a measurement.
{"formula": "SrWN3", "space_group": "C2/m", "property": "phonon spectrum", "method": {"name": "harmonic phonons by finite displacements in r²SCAN", "program": "The DFT code for the forces and phonopy 4.13 for the interpolation, with our own scripts for the force constants and sums", "known_error": "In our tests of r²SCAN on insulators without moments, the highest optical frequency at Γ, without any longitudinal shift, was typically 1.3% from the measured one (91 crystals) and the entropy at 298 K 1.2% (62), with nine in ten within about 6 and 4%, but one soft polar mode was 30% too low."}, "notes": ["The force constants are from frozen waves at 6 distinct wavevectors, on a superlattice that is at least 7 Å across.", "The LO–TO splitting is from Born charges and ε∞ found by perturbation theory with r²SCAN.", "The optical frequencies at Γ are without the shift of the longitudinal modes.", "On a superlattice under 10 Å across the displacements may be off by 5% or more, since it has few of the long waves on which they rest.", "The sums over the modes are given whether or not the crystal survives to each temperature, and leave out anharmonicity and thermal expansion.", "An instability between the calculated wavevectors could be missed, as could a weak one to a uniform strain.", "The Debye temperature is that of a Debye spectrum with the same mean frequency, and can lie far from the usual one, which rests on the sound waves.", "The dispersion's lines are in the reciprocal axes of the conventional cell, and run from Γ up to the wave that doubles the primitive cell. A point with * is interpolated, which is least sure for the lowest branches, and can make a real mode imaginary. At ζ = 0 the longitudinal modes have their shift for that direction. On a superlattice under 10 Å across, a low mode with * can be off by half or more, as one was in our test of HfVGe.", "Wavevectors q are in the reciprocal axes of the conventional cell.", "The values leave out spin–orbit coupling.", "The remaining notes are on the crystal's structure and ground state.", "The gap in r²SCAN is typically 20 to 30% too narrow, by our tests."], "values": {"has_imaginary_modes": false, "highest_frequency_cm-1": 998, "optical_frequencies_at_gamma_cm-1": [86, 116, 119, 125, 129, 135, 157, 158, 190, 220, 284, 324, 336, 350, 353, 376, 418, 463, 517, 538, 585, 646, 704, 747, 900, 914, 969], "highest_longitudinal_frequency_at_gamma_cm-1": 995, "frequencies_at_zone_boundary_cm-1": {"q = (0, 0, 1/2)": [59, 70, 82, 84, 97, 108, 118, 125, 141, 152, 163, 196, 236, 284, 286, 346, 355, 364, 378, 412, 466, 522, 538, 589, 652, 706, 746, 904, 965, 998], "q = (1, 0, 1/2)": [59, 65, 69, 81, 100, 106, 109, 128, 135, 156, 162, 186, 250, 287, 302, 334, 352, 354, 389, 413, 451, 540, 598, 601, 673, 684, 747, 901, 943, 961], "q = (1, 0, 0)": [63, 64, 77, 88, 93, 110, 112, 113, 129, 139, 174, 188, 260, 288, 301, 345, 350, 358, 377, 429, 448, 541, 600, 623, 652, 725, 747, 902, 929, 953], "q = (1/2, 1/2, 1/2)": [72, 84, 96, 109, 127, 139, 141, 153, 182, 186, 207, 208, 230, 263, 274, 324, 328, 353, 398, 435, 443, 546, 561, 604, 623, 768, 779, 897, 937, 945], "q = (1/2, 1/2, 0)": [79, 93, 106, 109, 137, 139, 146, 152, 162, 186, 198, 206, 234, 260, 285, 336, 350, 374, 381, 413, 447, 549, 559, 605, 622, 773, 777, 898, 933, 944]}, "dispersion_cm-1": {"(ζ, 0, 0)": {"ζ = 0": [0, 0, 0, 86, 116, 125, 129, 135, 137, 157, 158, 190, 224, 284, 324, 339, 350, 353, 376, 436, 463, 538, 585, 641, 646, 727, 747, 900, 914, 969], "ζ = 1/2*": [36, 42, 57, 83, 105, 118, 121, 128, 130, 150, 170, 188, 240, 293, 306, 345, 350, 356, 376, 433, 456, 539, 592, 631, 650, 726, 747, 901, 920, 963], "ζ = 1": [63, 64, 77, 88, 93, 110, 112, 113, 129, 139, 174, 188, 260, 288, 301, 345, 350, 358, 377, 429, 448, 541, 600, 623, 652, 725, 747, 902, 929, 953]}, "(0, ζ, 0)": {"ζ = 0": [0, 0, 0, 86, 116, 119, 125, 129, 135, 157, 158, 190, 220, 321, 324, 336, 353, 367, 376, 418, 463, 517, 585, 646, 704, 737, 747, 900, 914, 969], "ζ = 1/2*": [81, 90, 100, 114, 130, 141, 146, 158, 163, 186, 200, 204, 235, 255, 297, 323, 353, 374, 381, 414, 450, 547, 560, 604, 622, 774, 776, 898, 933, 944], "ζ = 1": [63, 64, 77, 88, 93, 110, 112, 113, 129, 139, 174, 188, 260, 288, 301, 345, 350, 358, 377, 429, 448, 541, 600, 623, 652, 725, 747, 902, 929, 953]}, "(0, 0, ζ)": {"ζ = 0": [0, 0, 0, 86, 116, 121, 125, 129, 135, 158, 190, 191, 220, 284, 324, 340, 350, 353, 376, 418, 463, 527, 538, 585, 646, 713, 747, 900, 969, 995], "ζ = 1/4*": [34, 41, 63, 88, 101, 120, 121, 122, 144, 153, 176, 196, 228, 284, 302, 348, 355, 355, 378, 415, 465, 525, 538, 587, 649, 710, 747, 902, 967, 997], "ζ = 1/2": [59, 70, 82, 84, 97, 108, 118, 125, 141, 152, 163, 196, 236, 284, 286, 346, 355, 364, 378, 412, 466, 522, 538, 589, 652, 706, 746, 904, 965, 998]}}, "density_of_states": {"bin_width_cm-1": 50, "percent_of_modes": [1, 10, 17, 11, 4, 6, 7, 7, 5, 2, 3, 3, 6, 1, 2, 4, 0, 2, 6, 3]}, "mean_frequency_cm-1": 377, "mean_frequency_by_element_cm-1": {"Sr": 134, "W": 183, "N": 523}, "debye_temperature_of_the_mean_frequency_K": 724, "widest_gap_cm-1": 111, "branch_groups": [{"branches": 12, "range_cm-1": [0, 209], "kinetic_energy_percent": {"Sr": 48, "W": 43}}, {"branches": 9, "range_cm-1": [220, 466], "kinetic_energy_percent": {"N": 92}}, {"branches": 6, "range_cm-1": [509, 786], "kinetic_energy_percent": {"N": 96}}, {"branches": 1, "range_cm-1": [897, 904], "kinetic_energy_percent": {"N": 100}}, {"branches": 2, "range_cm-1": [914, 998], "kinetic_energy_percent": {"N": 95}}], "zero_point_energy_meV_per_atom": 70.1, "vibrational_free_energy_meV_per_atom": {"50 K": 70, "100 K": 68, "200 K": 57, "298 K": 39, "600 K": -53, "1000 K": -228}, "vibrational_entropy_J_per_K_mol_atoms": {"50 K": 1.8, "100 K": 6.3, "200 K": 14.6, "298 K": 21.3, "600 K": 35.9, "1000 K": 47.9}, "isochoric_heat_capacity_J_per_K_mol_atoms": {"50 K": 4.0, "100 K": 9.0, "200 K": 15.1, "298 K": 18.5, "600 K": 22.7, "1000 K": 24.1}, "isochoric_specific_heat_at_298_K_J_per_g_K": 0.296, "mean_on_site_force_constant_N_per_m": {"Sr": 106, "W": 639, "N": 275}, "rms_displacement_along_one_axis_at_298_K_Å": {"Sr": 0.084, "W": 0.062, "N": 0.085}, "rms_displacement_along_one_axis_at_0_K_Å": {"Sr": 0.04, "W": 0.027, "N": 0.056}, "rms_displacement_by_axis_at_298_K_Å": {"Sr": {"a": 0.093, "b": 0.074, "c": 0.083}, "W": {"a": 0.066, "b": 0.059, "c": 0.062}, "N": {"a": 0.091, "b": 0.08, "c": 0.085}}}, "structure": {"cell": {"a": 12.266, "b": 3.813, "c": 6.681, "beta": 103.6}, "sites": [["Sr", "4i", 0.1171, 0, 0.3356], ["W", "4i", 0.348, 0, 0.1301], ["N", "4i", 0.1796, 0, 0.9758], ["N", "4i", 0.3458, 0, 0.3947], ["N", "4i", 0.5022, 0, 0.1067]], "relaxed_in": "r²SCAN", "starting_structure": "a calculated one from the Alexandria database"}, "ground_state": {"method": "r²SCAN", "program": "dft", "energy_above_hull_meV_per_atom": 71, "magnetic_order": "none"}, "notes_on_the_results": {"notes": ["The zone's boundary is listed only where a wave doubles the cell. The softest mode there has 72% of its kinetic energy on W, 15% on Sr and 14% on N, and moves the atoms mostly along a.", "The remaining notes are on the crystal's structure and ground state.", "Another structure of this formula, one from the Materials Project in space group P1, lies 20 meV per atom below the crystal."]}, "run_times": {"this_property": ["r²SCAN single point, 21 runs (10 atoms, 168 k-points): 32 to 67 s each on 4 vCPUs (Intel Xeon), summing to 16 min.", "r²SCAN single point, 62 runs (20 atoms, 84 k-points): 7 to 38 s each on 16 vCPUs, summing to 14 min.", "r²SCAN DFPT permittivity and Born charges with their ground state (10 atoms, 108 k-points, further k-points of its own for the field's response): 23 s on 16 vCPUs (Intel Xeon).", "phonopy, phonon spectrum and thermal properties from given force constants (10 atoms): 8 s on 4 vCPUs (AMD EPYC).", "phonopy, phonon density of states from given force constants (10 atoms): 6 s on 4 vCPUs (AMD EPYC).", "phonopy, phonon dispersion from given force constants (10 atoms): 2 s on 4 vCPUs (Intel Xeon).", "Together these used 4.9 vCPU-hours."]}}